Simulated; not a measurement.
{"formula": "Ti6CN2", "space_group": "P4_2/mnm", "property": "vacancy", "of": {"defect": "N vacancy", "charge": 0}, "method": {"name": "r²SCAN supercell, relaxed in a fixed cell", "program": "dft", "known_error": "In 25 pure metals the vacancy's energy was 0.3 eV from the measured one on average and up to 1.1 eV off; no alloy or metallic compound was checked, and of magnetic compounds only two oxides, whose O vacancies were 0.3 and 0.9 eV too high."}, "notes": ["It is in a supercell of 72 atoms that repeats every 9.9 Å.", "In the compound the chemical potential of N is at most its element's, and wherever it is lower, the vacancy costs less by as much."], "structure": {"cell": {"a": 4.958, "c": 9.179}, "sites": [["Ti", "4f", 0.2983, 0.2983, 0], ["Ti", "8j", 0.2972, 0.2972, 0.3302], ["C", "2a", 0, 0, 0], ["N", "4e", 0, 0, 0.3344]], "relaxed_in": "r²SCAN", "starting_structure": "a calculated one from the Alexandria database"}, "values": {"formation_energy_with_its_atom_put_in_its_element_eV": 4.89, "the_same_with_no_atom_moved_eV": 4.96, "element_as": "N₂ molecules", "change_of_net_moment_muB": 0.0}, "ground_state": {"method": "r²SCAN", "program": "dft", "energy_above_hull_meV_per_atom": 0, "magnetic_order": "none"}, "notes_on_the_results": {"notes": ["Relaxing moves the nearest atoms: 6 Ti by 0.02 Å outwards on average.", "A learned potential (PET-OMat) gave DFT its first guess, and found no other low minimum by pushing the atoms around this vacancy."]}, "run_times": {"this_property": ["The learned potential PET-OMat, relaxations of a supercell with a vacancy (71 atoms, 1 defect position): 30 s on 16 vCPUs (Intel Xeon).", "r²SCAN relaxation in a fixed cell, 2 runs (16 k-points, 4 steps): 23 s (72 atoms) and 31 s (71 atoms) on 16 vCPUs.", "r²SCAN single point, 3 runs (71 atoms): from 90 s (16 k-points, spin-polarised) to 4.5 min (200 k-points) on 16 vCPUs (Intel Xeon), summing to 7.5 min.", "r²SCAN single point, 3 runs: from 10 s (18 atoms, 64 k-points) to 75 s (71 atoms, 16 k-points) on 4 vCPUs, summing to 1.7 min.", "Together these used 2.5 vCPU-hours.", "Its runs, timed or not, include those on the perfect crystal, but not any shared ones behind its element's energy."]}}